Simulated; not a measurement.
{"formula": "LaCoCuSi2", "space_group": "I-4m2", "property": "relaxed structure and formation energy", "method": {"name": "r²SCAN", "program": "dft", "known_error": "On magnetic metals in our tests, it missed measured formation enthalpies by 0.08 eV per atom and volumes by 2% on average. Its competing phases and elements may have used any of our builds. Put on one zero, their energies agreed within 0.13 meV per atom in nine of ten, but about one magnetic run in fifty ended in another state."}, "notes": ["A learned potential took the relaxation's first steps, and DFT finished it. No distortion of lower symmetry was looked for, except any that an order of spins or orbitals brings, so the crystal may be unstable against one.", "The hull is built from a list of measured and predicted phases of these elements, in the same method. Most of those were relaxed by a learned potential and then loosely by DFT, which in a few left the potential's cell as it was.", "In our tests the cohesive energies of 22 transition metals missed by 0.4 eV per atom on average, and a compound carries its elements' errors in proportion.", "The states at the Fermi level are averaged over about 0.1 eV.", "The formation energy is relative to double hcp La, ferromagnetic fcc Co (lower in r²SCAN than its usual form), fcc Cu and diamond Si.", "Our list of phases has no other structure of this formula, so none was compared.", "r²SCAN puts the magnetic metals Cr, Fe and Co too low in energy beside many of their compounds, so one that has been made can seem unstable, most of all where that element is among its competing phases. In our tests, the formation energies of CoSb, Co₂P, Zr₂Co, HfCo₂, FeGe, FeSi and Cr₃Si lay about 0.1 to 0.2 eV per atom above measured ones, but those of Pt's alloys with Cr or Fe (CrPt₃, FePt, FePt₃ and Fe₃Pt) lay about as far below.", "r²SCAN can give a metal moments that are too large, or that the real one lacks, and can choose the wrong order."], "structure": {"cell": {"a": 4.108, "c": 9.95}, "sites": [["La", "2a", 0, 0, 0], ["Co", "2c", 0, 0.5, 0.25], ["Cu", "2d", 0, 0.5, 0.75], ["Si", "4e", 0, 0, 0.3734]], "relaxed_in": "r²SCAN", "before_relaxation": {"source": "a calculated one from the Open Quantum Materials Database", "space_group": "I-4m2", "cell": {"a": 4.107, "c": 9.811}, "sites": [["La", "2a", 0, 0, 0], ["Co", "2c", 0, 0.5, 0.25], ["Cu", "2d", 0, 0.5, 0.75], ["Si", "4e", 0, 0, 0.3709]]}}, "values": {"formation_energy_eV_per_atom": -0.594, "energy_above_hull_meV_per_atom": 41, "cohesive_energy_eV_per_atom": 4.97, "band_gap_eV": 0.0, "states_at_fermi_level_per_eV_per_atom": 0.34, "unenhanced_sommerfeld_coefficient_mJ_per_K2_per_mol_of_atoms": 0.81, "density_g_per_cm3": 6.28, "volume_Å3_per_atom": 16.79, "magnetic_order": "ferromagnetic", "kind_of_order_is_decided_in_this_method": true, "net_moment_μB_per_formula_unit": 1.65, "dimensions_of_bonding": 3, "is_polar": false, "nearest_neighbours_Å": {"Co–Si": 2.39, "Cu–Si": 2.39, "La–Si": 3.17}, "neighbours": {"La": "8 Si at 3.17 Å, 4 Co at 3.23 Å and 4 Cu at 3.23 Å [2 more Si at 3.72 Å]", "Co": "4 Si at 2.39 Å, 4 Cu at 2.90 Å and 4 La at 3.23 Å", "Cu": "4 Si at 2.39 Å, 4 Co at 2.90 Å and 4 La at 3.23 Å", "Si": "2 Co at 2.39 Å, 2 Cu at 2.39 Å, 1 Si at 2.52 Å and 4 La at 3.17 Å [1 more La at 3.72 Å]"}, "lowest_mixture_of_other_formulas": [{"formula": "LaCo2Si2", "space_group": "I4/mmm", "share_of_atoms": 0.5, "formation_energy_eV_per_atom": -0.653, "structure_is_from": "the Materials Project"}, {"formula": "LaCu2Si2", "space_group": "I4/mmm", "share_of_atoms": 0.5, "formation_energy_eV_per_atom": -0.615, "structure_is_from": "the Materials Project"}], "energy_above_that_mixture_meV_per_atom": 41}, "run_times": {"relaxation_and_ground_state": ["The learned potential PET-OMat, first guess at the structure, which DFT may not use (5 atoms): 9 s on 4 vCPUs (AMD EPYC).", "r²SCAN single point, 11 runs: from 9 s (5 atoms, 400 k-points, light settings) to 64 s (5 atoms, 12×12×12 k-mesh, spin-polarised) on 4 vCPUs (Intel Xeon), summing to 4.8 min.", "r²SCAN single point, 5 runs (spin-polarised): from 32 s (10 atoms, 864 k-points) to 57 s (20 atoms, 432 k-points) on 16 vCPUs, summing to 3.5 min.", "r²SCAN relaxation (5 atoms, 512 k-points, spin-polarised, 6 steps): 44 s on 4 vCPUs (Intel Xeon).", "r²SCAN relaxation, 4 runs (spin-polarised): from 17 s (10 atoms, 240 k-points, 5 steps) to 27 s (20 atoms, 120 k-points, 5 steps) on 16 vCPUs, summing to 88 s.", "r²SCAN single point with band energies (5 atoms, 12×12×12 k-mesh, bands at 284 k-points, spin-polarised): 22 s on 16 vCPUs (Intel Xeon).", "Together these used 1.8 vCPU-hours."]}}